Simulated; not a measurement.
{"formula": "RbMo(SO4)2", "space_group": "P-3", "property": "orbital make-up of the electronic states", "method": {"name": "r²SCAN+U (U = 2.7 eV on Mo), with Löwdin's projections of the states", "program": "our DFT code", "known_error": "In our tests on eleven compounds of Cr to Ni, VASP's U, which acts on other orbitals than our DFT code's, gave the d states 1 to 9 points more of the valence edge, in one made the lowest empty state another band's, and moved the d states' centre up by up to 0.4 eV and the anion's p down by up to 0.6 in the five where those were compared, while another choice of orbitals often changes a share by 10 to 60% of itself."}, "notes": ["Our DFT code projects the states on free atoms' orbitals, made orthogonal by Löwdin's method, and our own script averages over energy, so counts and shares are approximate.", "A shell's centre is the mean energy of the middle 80% of its filled states, over all its element's atoms, and its marks are the means around their 10% and 90% points. Its count includes its share of the bonds, so a formally empty shell has one too.", "What a shell has below the lowest energy that is counted, as in the 2s bands of N, O and F, is left out, so its count can be short.", "Energies are from the valence-band top, and states are counted down to −12 eV, or −17 for Rb 4p. A shell may have gaps between its marks, so its centre is a mean and needn't be a level. Weight in a distant band can pull a mark far out, and the centre too.", "The U lowers the filled states of the shell that it acts on and raises the empty ones, so these figures depend on its size.", "The shares of the highest filled and the lowest empty state are means over any states that are degenerate with them. Those within 0.3 eV can differ, since a flatter band nearby can outweigh that state.", "The rest of the states lies in shells that aren't named, such as most elements' outer s, or in no orbital, as between the atoms. Most metals' empty p shells aren't projected on, so their neighbours' counts and shares take in part of that weight.", "These states are calculated without spin–orbit coupling, which would split Rb 4p.", "The remaining notes are on the crystal's structure and ground state.", "The gap in r²SCAN+U may be too narrow, but a U on Mo or W can also open a gap in a crystal that is really a metal.", "r²SCAN+U can choose the wrong magnetic order, or give one to a crystal that really has none."], "caution": "The crystal's structure or ground state is in some doubt; see the notes after the results.", "structure": {"cell": {"a": 4.916, "c": 8.477}, "sites": [["Rb", "1a", 0, 0, 0], ["Mo", "1b", 0, 0, 0.5], ["S", "2d", "1/3", "2/3", 0.2878], ["O", "2d", "1/3", "2/3", 0.1168], ["O", "6g", 0.0636, 0.3686, 0.3476]], "relaxed_in": "r²SCAN+U (U = 2.7 eV on Mo)", "starting_structure": "a calculated one from the Alexandria database"}, "values": {"filled_shells": {"Rb 4p": {"electrons_per_atom": 6.0, "centre_eV": -9.11, "lower_mark_eV": -9.2, "upper_mark_eV": -8.9}, "Mo 4d": {"electrons_per_atom": 4.0, "centre_eV": -2.7, "lower_mark_eV": -7.7, "upper_mark_eV": -0.2}, "S 3p": {"electrons_per_atom": 1.2, "centre_eV": -7.32, "lower_mark_eV": -8.3, "upper_mark_eV": -4.4}, "O 2p": {"electrons_per_atom": 4.9, "centre_eV": -4.07, "lower_mark_eV": -8.3, "upper_mark_eV": -1.6}}, "shares_within_0.3_eV_of_the_valence_band_top_percent": {"Mo 4d": 50, "O 2p": 46, "S 3p": 1, "the rest": 3}, "shares_within_0.3_eV_of_the_conduction_band_bottom_percent": {"Mo 4d": 76, "O 2p": 10, "S 3p": 3, "the rest": 11}, "shares_of_the_highest_filled_state_percent": {"Mo 4d": 49, "O 2p": 48, "the rest": 2}, "shares_of_the_lowest_empty_state_percent": {"Mo 4d": 85, "O 2p": 5, "S 3p": 2, "the rest": 7}, "other_spins_edge_below_the_valence_band_top_eV": 1.4, "other_spins_edge_above_the_conduction_band_bottom_eV": 0.17, "top_and_bottom_have_opposite_spins": true}, "ground_state": {"method": "r²SCAN+U", "program": "our DFT code", "energy_above_hull_meV_per_atom": 0, "magnetic_order": "ferromagnetic", "kind_of_order_is_decided_in_this_method": false}, "notes_on_the_results": {"notes": ["The highest energy at which Rb 4p holds most of the states is −9.00 eV, and the next band begins 0.55 eV above that.", "The remaining notes are on the crystal's structure and ground state.", "The magnetic order is undecided, since the lowest states are too close to rank with confidence."]}, "run_times": {"this_property": ["Our DFT code, r²SCAN+U single point with density of states (12 atoms, 108 k-points, 1,183-point k-mesh for the density of states, spin-polarised): 21 s on 16 vCPUs (AMD EPYC)."]}}